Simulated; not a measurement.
{"title": "SiH₂* → SiH* + H*, bridging the two atoms of one dimer (Si and Si) on Si(001)-2×1, with one Ge atom just under the site", "sort": "decomposition of an adsorbed fragment", "process": "epitaxy on Si from the vapour, or its doping, pretreatment or contamination", "equation": "SiH₂* → SiH* + H*", "surface": "Si(001)-2×1, with one Ge atom just under the site: rows of dimers, eight to a cell. It is clean but for the reacting site. The site is the two atoms of one dimer (Si and Si), which the group bridges. In the equation, * marks a group on the surface.", "series": [{"series": "decomposition of an adsorbed fragment, as a guest atom changes (reaction: SiH₂* → SiH* + H*; crystal: Si; face: (001)-2×1; cover of the other sites: none; bridging the two atoms of one dimer (Si and Si))", "what_changes": "a guest atom", "here": "with one Ge atom just under the site"}, {"series": "decomposition of an adsorbed fragment, as the site changes (reaction: SiH₂* → SiH* + H*; crystal: Si; face: (001)-2×1; cover of the other sites: none; a guest atom: with one Ge atom just under the site)", "what_changes": "the site", "here": "bridging the two atoms of one dimer (Si and Si)"}], "method": {"slab": "The slab has 7 atomic layers, and was built at the bulk's r²SCAN+rVV10 lattice constants. Its lowest two layers are held, as is the underside's ending of H. The top's reconstruction and cover were chosen, and weren't tested against others. For this record DFT relaxed all but the 64 held atoms of the slab's 147 (GeSi₁₁₂H₃₄), in a periodic cell of 15.37 by 15.37 Å at 90° (2.36 nm²) that is 25 Å high.", "dft": "Plane-wave PAW DFT in our DFT code, with a cutoff of 510 eV (around which the plane waves fade out), the single k-point (0.25, 0.25), Gaussian smearing of 0.02 eV and a dipole correction. Structures were converged on r²SCAN+rVV10's own forces, to 0.03 eV/Å unless a doubt says otherwise, by our optimiser, in which a learned potential only chooses the next point. Each energy is then a single point with a search for lower electronic states, magnetic ones included. The values in HSE06-D3(BJ), rev-vdW-DF2 and RPBE are such single points on r²SCAN+rVV10's structures, and not those methods' own minima or saddles. RPBE has no dispersion term, so can put a state that dispersion binds, as it does a large adsorbed molecule, far too high.", "search": "Paths were searched with the potential PET-MAD (PET-MAD-S 1.6, learned from r²SCAN without spin), with D3(BJ) added. From 4 choices of reacting atoms it relaxed 105 poses with the bonds half made, tried to climb from 12 of them to saddles, and drove the bonds from 10 other starts, and found 21 paths, repeats included. 3 of the lowest paths were then tried in DFT. The record gives one that runs downhill from the gas if there is one, and otherwise the lowest, preferring those without side reactions. Each saddle has a negative curvature in DFT, and was followed down on both sides. A lower path, or another reaction altogether, may exist.", "zero_point_terms": "They are harmonic, from the vibrations of 9 atoms at and around the reacting bonds, with all the others held. Each is for r²SCAN+rVV10's own states, and needn't suit a method whose value is between others.", "warnings": "The optimiser's points go through the program's interface for dynamics, which can warn of a trajectory's energy whenever the search jumps to an unrelated structure. A real change of electronic state at a given structure shows against its single point, and is then listed as a doubt."}, "known_errors": ["This sort of step missed our check against measurements. Against a barrier that we estimated from the measured lifetime of SiH₃ on Si(001) and an assumed prefactor, with zero-point terms added and the lowest of our mechanisms, r²SCAN+rVV10 was 0.34 eV too low (36% of its size). On the same structures the error was 0.34 eV (37%) in HSE06-D3(BJ), 0.53 eV (56%) in rev-vdW-DF2, 0.40 eV (43%) in RPBE.", "In 94 random steps of this kind, a second search with two to four times the tries found a path more than 0.1 eV lower, or one with no barrier, in 6, where barriers averaged 1.0 eV. Six slower ones hadn't ended, and neither search can find a mechanism that wasn't among its routes.", "On our structures, mostly of non-metals, VASP's single points repeated 133 of r²SCAN+rVV10's barriers to 0.008 eV on average (1% of their mean size), and 159 reaction energies to 0.012 eV (1%). A finer k-mesh moved such values by under 0.01 eV on average (under 1%), and by 0.17 eV at most.", "Energies are electronic ones, extrapolated to no smearing, with no zero-point, thermal or entropy terms and no spin–orbit coupling. They hold for this slab and coverage, and the slab's size wasn't varied for this case."], "doubts": ["Some of these results are doubtful; see the notes after them."], "reacting_bonds": {"site_and_mechanism": "the group's H moves to a surface Si atom that is two bonds from its site", "bonds_to_form": ["H146–Si16"], "bonds_to_break": ["Si145–H146"]}, "outcome": "One saddle was found on the path.", "values": [{"quantity": "barrier", "definition": "The energy of the saddle less that of the surface before the step.", "eV": {"r²SCAN+rVV10": 1.07, "HSE06-D3(BJ)": 1.18, "rev-vdW-DF2": 0.98, "RPBE": 1.01}, "agreement": "The slab's 3 methods with dispersion span 0.20 eV, or 19% of r²SCAN+rVV10's value.", "zero_point_term_to_add_eV": {"r²SCAN+rVV10": -0.1}}, {"quantity": "reverse barrier", "definition": "The energy of the saddle less that of the path's end.", "eV": {"r²SCAN+rVV10": 1.01, "HSE06-D3(BJ)": 1.04, "rev-vdW-DF2": 0.82, "RPBE": 0.82}, "agreement": "The slab's 3 methods with dispersion span 0.22 eV, or 22% of r²SCAN+rVV10's value.", "zero_point_term_to_add_eV": {"r²SCAN+rVV10": -0.08}}, {"quantity": "reaction energy", "definition": "The energy of the path's end less that of the surface before the step. It's negative where the step releases energy. The product is the minimum in which this path ends, and may not be the lowest.", "eV": {"r²SCAN+rVV10": 0.06, "HSE06-D3(BJ)": 0.13, "rev-vdW-DF2": 0.16, "RPBE": 0.2}, "agreement": "The slab's 3 methods with dispersion agree on the sign, and span 0.10 eV. RPBE, without dispersion, has the same sign as r²SCAN+rVV10.", "zero_point_term_to_add_eV": {"r²SCAN+rVV10": -0.02}}], "rate_constants": {"about": "log₁₀ of rates in s⁻¹ over one saddle at one site, by harmonic transition-state theory. Each takes its method's energies, and r²SCAN+rVV10's quantum vibrations of the atoms that the zero-point terms cover, with those under 50 cm⁻¹ raised to that. The spread is that of the methods with dispersion. It isn't the whole error, since tunnelling, other paths, anharmonic motion and the other atoms' entropy are left out. None is given where a barrier is too low for the theory, or from a molecule that the method binds by under 3kT. They haven't been checked against measurements, and aren't rates of growth or etching.", "tables": [{"of": "From the surface before the step over the saddle.", "rates": [{"celsius": 400, "log10_per_second": {"r²SCAN+rVV10": 5.5, "HSE06-D3(BJ)": 4.7, "rev-vdW-DF2": 6.2, "RPBE": 5.9}, "spread_in_decades": 1.5}, {"celsius": 600, "log10_per_second": {"r²SCAN+rVV10": 7.2, "HSE06-D3(BJ)": 6.6, "rev-vdW-DF2": 7.7, "RPBE": 7.6}, "spread_in_decades": 1.1}, {"celsius": 800, "log10_per_second": {"r²SCAN+rVV10": 8.3, "HSE06-D3(BJ)": 7.8, "rev-vdW-DF2": 8.7, "RPBE": 8.6}, "spread_in_decades": 0.9}, {"celsius": 1000, "log10_per_second": {"r²SCAN+rVV10": 9.1, "HSE06-D3(BJ)": 8.6, "rev-vdW-DF2": 9.4, "RPBE": 9.3}, "spread_in_decades": 0.8}]}, {"of": "Backwards from the path's end over the saddle.", "rates": [{"celsius": 400, "log10_per_second": {"r²SCAN+rVV10": 5.8, "HSE06-D3(BJ)": 5.6, "rev-vdW-DF2": 7.2, "RPBE": 7.3}, "spread_in_decades": 1.6}, {"celsius": 600, "log10_per_second": {"r²SCAN+rVV10": 7.5, "HSE06-D3(BJ)": 7.3, "rev-vdW-DF2": 8.6, "RPBE": 8.6}, "spread_in_decades": 1.3}, {"celsius": 800, "log10_per_second": {"r²SCAN+rVV10": 8.5, "HSE06-D3(BJ)": 8.4, "rev-vdW-DF2": 9.4, "RPBE": 9.4}, "spread_in_decades": 1.0}, {"celsius": 1000, "log10_per_second": {"r²SCAN+rVV10": 9.2, "HSE06-D3(BJ)": 9.1, "rev-vdW-DF2": 10.0, "RPBE": 10.0}, "spread_in_decades": 0.9}]}]}, "notes": ["A separate search over sites and conformers found no product of this equation alone that lies more than 0.05 eV below this path's.", "HSE06-D3(BJ)'s values are less sure, since the program warned of the surface before the step, the saddle and the path's end (dispersion reference change)."], "states": {"about": "All of these are r²SCAN+rVV10's, unless a key names another method. An atom's number is its place in the cell, and a bonded neighbour is any atom within about 1.3 times the sum of the covalent radii, which at a saddle can be a mere contact. Energies count from the surface before the step, with any arriving gas far away. An imaginary wavenumber is from DFT's curvature along a direction that the optimiser's model gave, so its size is a lower limit. Stiff vibrations are the harmonic ones above 1300 cm⁻¹, of the atoms around the reacting bonds alone. Bader's charges are left out where their basins were doubtful, and on a slab with covalent bonds between like atoms, where their signs can mislead. Löwdin's are on another scale, and are too positive by the electrons that their orbitals miss, as their mean shows. Atoms' moments are Hirshfeld's. A slab's gap and edges are those of the whole thin slab at its k-points, surface states and underside included, so they aren't the material's own. Those points omit Γ, so they can overstate even the slab's gap, and serve only to compare states. The dipole is the whole cell's, and is positive where its positive end is on top.", "in_order": [{"state": "the surface before the step", "is": "a minimum", "energy_eV": 0.0, "lengths_Å": {"H146–Si16": 3.81, "Si145–H146": 1.48}, "stiff_vibrations_per_cm": [2198, 2226], "bonded_neighbours_Å": {"Si16": "Si15 2.32, Si32 2.38, Si28 2.39", "Si145": "H146 1.48, H147 1.48, Si11 2.32, Si12 2.33", "H146": "Si145 1.48"}, "loewdin_charges_e": {"Si16": -0.14, "Si145": 0.35, "H146": -0.04, "mean of all atoms": 0.04}, "gap_eV": {"r²SCAN+rVV10": 0.63, "HSE06-D3(BJ)": 1.01}, "band_edges_from_the_vacuum_eV": {"r²SCAN+rVV10": {"highest_filled": -5.24, "lowest_empty": -4.61}, "HSE06-D3(BJ)": {"highest_filled": -5.41, "lowest_empty": -4.4}}, "dipole_e_Å": -0.17}, {"state": "the path's start", "is": "a minimum", "energy_eV": 0.0, "lengths_Å": {"H146–Si16": 3.78, "Si145–H146": 1.48}}, {"state": "the saddle", "is": "a saddle", "energy_eV": 1.07, "lengths_Å": {"H146–Si16": 1.66, "Si145–H146": 2.05}, "angles_deg": {"Si145–H146–Si16": 134}, "imaginary_wavenumber_per_cm": 827, "stiff_vibrations_per_cm": [2120], "bonded_neighbours_Å": {"Si16": "H146 1.66, Si28 2.37, Si15 2.37, Si32 2.41", "Si145": "H147 1.50, Si12 2.30, Si11 2.33", "H146": "Si16 1.66"}, "loewdin_charges_e": {"Si16": 0.03, "Si145": 0.14, "H146": -0.01, "mean of all atoms": 0.04}, "gap_eV": {"r²SCAN+rVV10": 0.29, "HSE06-D3(BJ)": 0.59}, "dipole_e_Å": -0.23}, {"state": "the path's end", "is": "a minimum", "energy_eV": 0.06, "lengths_Å": {"H146–Si16": 1.49, "Si145–H146": 4.21}, "stiff_vibrations_per_cm": [2035, 2174], "bonded_neighbours_Å": {"Si16": "H146 1.49, Si32 2.36, Si28 2.36, Si15 2.39", "Si145": "H147 1.52, Si11 2.32, Si12 2.33", "H146": "Si16 1.49"}, "loewdin_charges_e": {"Si16": 0.18, "Si145": 0.05, "H146": -0.04, "mean of all atoms": 0.04}, "moments_muB": {"cell": 0.0, "Si15": -0.57, "Si145": 0.31, "Si12": 0.17, "Si11": 0.16}, "gap_eV": {"r²SCAN+rVV10": 0.51, "HSE06-D3(BJ)": 0.87}, "dipole_e_Å": -0.29}]}, "structures": {"about": "Positions in Å of the reacting groups and the atoms that hold them, with the vacuum along +z. The slab is periodic in its plane, so two bonded atoms may be printed a cell apart. The minima and saddles are r²SCAN+rVV10's.", "the path's start": "Si11 8.49 7.71 14.94; Si12 10.91 7.69 14.89; Si15 8.74 11.58 14.55; Si16 10.96 11.53 15.26; Si28 11.42 9.71 13.80; Si32 11.44 13.35 13.80; Si145 9.73 7.71 16.90; H146 9.72 8.95 17.72; H147 9.69 6.48 17.72", "the saddle": "Si11 8.50 7.86 15.07; Si12 10.93 7.71 14.94; Si15 8.55 11.58 14.52; Si16 10.83 11.41 15.14; Si28 11.42 9.62 13.69; Si32 11.50 13.35 13.88; Si145 9.88 8.58 16.80; H146 10.60 10.48 16.49; H147 9.91 7.82 18.09", "the path's end": "Si11 8.37 7.74 15.00; Si12 10.91 7.68 14.95; Si15 8.41 11.55 14.94; Si16 10.79 11.53 15.01; Si28 11.43 9.63 13.77; Si32 11.44 13.42 13.75; Si145 9.66 7.73 16.92; H146 11.35 11.56 16.39; H147 9.64 6.23 17.09"}, "notes_on_the_results": {"doubts": ["A lower electronic state turned up at the path's end, and was relaxed there. The path itself was followed in a higher one."]}, "run_times": ["relaxations with the learned potential PET-MAD and D3(BJ) (147 atoms): 26 s on 8 vCPUs (Intel Xeon).", "r²SCAN+rVV10 relaxation in our DFT code, with the learned potential PET-MAD choosing the steps, 12 runs (147 atoms): 50 to 813 s each on 16 vCPUs (AMD EPYC, Intel Xeon).", "r²SCAN+rVV10 single point in our DFT code, with a search for lower electronic states, 15 runs (147 atoms): 130 to 586 s each on 16 vCPUs (AMD EPYC, Intel Xeon).", "search for the step's paths with the learned potential PET-MAD and D3(BJ) (147 atoms): 801 s on 16 vCPUs (Intel Xeon).", "r²SCAN+rVV10 search for saddles and their ends in our DFT code, with the learned potential PET-MAD choosing the steps (147 atoms): 1,018 s on 16 vCPUs (AMD EPYC).", "rev-vdW-DF2 single point in our DFT code, with a search for lower electronic states (147 atoms): 91 s on 16 vCPUs (AMD EPYC).", "RPBE single point in our DFT code, with a search for lower electronic states (147 atoms): 68 s on 16 vCPUs (AMD EPYC).", "HSE06-D3(BJ) single point in our DFT code, with a search for lower electronic states (147 atoms): 21 s on one H200.", "rev-vdW-DF2 single points on 2 structures in our DFT code, with a search for lower electronic states (147 atoms): 292 s on 16 vCPUs (AMD EPYC).", "RPBE single points on 2 structures in our DFT code, with a search for lower electronic states (147 atoms): 196 s on 16 vCPUs (AMD EPYC).", "HSE06-D3(BJ) single points on 2 structures in our DFT code, with a search for lower electronic states (147 atoms): 38 s on one H200.", "r²SCAN+rVV10 force constants by finite differences in our DFT code, 3 runs (147 atoms): 710 to 2,531 s each on 16 vCPUs (AMD EPYC).", "search for the lowest product with the learned potential PET-MAD and D3(BJ) (147 atoms): 593 s on 16 vCPUs (AMD EPYC)."]}